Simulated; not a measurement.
{"formula": "Mg2Pt3Al2", "space_group": "R-3m", "property": "Bader charges", "method": {"name": "r²SCAN, with Bader's analysis of the density", "program": "our DFT code", "known_error": "In our tests on over 100 crystals, our DFT code's and VASP's mean charges of an element differed by 0.01 e in the median, and by about 0.3 e at most, in perchlorates, where our DFT code's match a calculation with all the electrons."}, "notes": ["Sites are numbered by element in the order of the structure's list, and are given only where an element's atoms differ by 0.05 e or more.", "A Bader charge is not an oxidation state: in a salt it's usually smaller, and in an alloy it also counts how the atoms share the space.", "Our own script averages the atoms' charges, and gives any maximum of the density on a bond between two like atoms of a non-metal or metalloid to those atoms.", "Electrons between the atoms, as in an electride, count as an atom's unless the density has a maximum there.", "The values leave out spin–orbit coupling."], "values": {"mean_charges_e": {"Mg": 1.59, "Pt": -2.43, "Al": 2.06}, "charges_of_unlike_sites_e": {"Pt1": -1.58, "Pt2": -2.85}, "mean_basin_volumes_Å3": {"Mg": 6.1, "Pt": 30.0, "Al": 6.0}}, "structure": {"cell": {"a": 4.293, "c": 21.481}, "sites": [["Mg", "6c", 0, 0, 0.13], ["Pt", "3a", 0, 0, 0], ["Pt", "6c", 0, 0, 0.2593], ["Al", "6c", 0, 0, 0.3823]], "relaxed_in": "r²SCAN", "starting_structure": "a calculated one from the Alexandria database"}, "ground_state": {"method": "r²SCAN", "program": "our DFT code", "energy_above_hull_meV_per_atom": 0, "magnetic_order": "none"}, "run_times": {"this_property": ["Our DFT code, r²SCAN single point with Bader charges (7 atoms, 864 k-points): 16 s on 4 vCPUs (AMD EPYC)."]}}